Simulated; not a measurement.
{"formula": "TaBO4", "space_group": "I4_1/amd", "property": "electronic permittivity and Born charges", "method": {"name": "HSE06 perturbation theory, with the ions held, on the structure from r²SCAN", "program": "dft", "known_error": "In our tests of HSE06 on 19 crystals without moments, the electronic permittivity was typically 2% from the measured one, and at worst 35% too low."}, "notes": ["The indices and the reflectance, at normal incidence, hold well below the gap and above the vibrations, and the polarisability is by Clausius and Mossotti's relation. A single permittivity is a mean over directions, and the single index and the reflectance follow from the mean electronic permittivity. The principal indices are listed lowest first, and the birefringence is their spread.", "Tensors have x along a and y in the plane of a and b, and a Born tensor is that of the atom at its site's listed position, with a row for each direction of the field.", "The structure's stability wasn't tested in HSE06.", "The values leave out spin–orbit coupling.", "The remaining notes are on the crystal's structure and ground state.", "In a wide-gap oxide of Ti, V, Nb, Ta, Mo or W, the gap in r²SCAN is typically 0 to 15% below the measured edge of absorption, by our tests."], "structure": {"origin_choice": 2, "cell": {"a": 6.223, "c": 5.481}, "sites": [["Ta", "4a", 0, 0.75, 0.125], ["B", "4b", 0, 0.25, 0.375], ["O", "16h", 0, 0.0715, 0.1997]], "relaxed_in": "r²SCAN", "starting_structure": "a measured one from the Crystallography Open Database"}, "values": {"electronic_permittivity": 4.48, "refractive_index": 2.12, "principal_refractive_indices": [2.111, 2.111, 2.129], "birefringence": 0.017, "reflectance_below_the_gap": 0.128, "electronic_polarisability_Å3_per_formula_unit": 6.81, "electronic_permittivity_tensor": [[4.46, 0, 0], [0, 4.46, 0], [0, 0, 4.53]], "born_charges_e": [{"site": "Ta", "mean": 6.1, "tensor": [[6.54, 0, 0], [0, 6.54, 0], [0, 0, 5.23]]}, {"site": "B", "mean": 3.06, "tensor": [[2.61, 0, 0], [0, 2.61, 0], [0, 0, 3.94]]}, {"site": "O", "mean": -2.29, "tensor": [[-1.09, 0, 0], [0, -3.49, -0.3], [0, -0.07, -2.29]]}]}, "ground_state": {"method": "r²SCAN", "program": "dft", "energy_above_hull_meV_per_atom": 0, "magnetic_order": "none"}, "run_times": {"this_property": ["HSE06 single point (12 atoms, 3×3×3 k-mesh): 7 s on 16 vCPUs (AMD EPYC).", "HSE06 DFPT permittivity and Born charges with their ground state (12 atoms, 3×3×3 k-mesh, 4×4×4 k-mesh for the field's response in a reduced basis, 3×3×3 k-mesh for the exact exchange in that response): 3.0 min on 16 vCPUs (AMD EPYC).", "Together these used 50 vCPU-minutes."]}}